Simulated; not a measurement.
{"formula": "BeTe", "space_group": "P6_3mc", "property": "band gap under pressure", "method": {"name": "r²SCAN, from cells of slightly less and more volume with the shape and atoms relaxed, at 0 K", "program": "dft", "known_error": "In our tests of r²SCAN on nine mostly stiff crystals without moments, the gap's dE/d ln V was on average 1.0 eV from the measured one and its dE/dP 7 meV per GPa, though a soft crystal's error per GPa can be many times that."}, "notes": ["The slopes leave out spin–orbit coupling, which can change them.", "The remaining notes are on the crystal's structure and ground state.", "The gap in r²SCAN is typically 20 to 30% too narrow, by our tests.", "With spin–orbit coupling a gap in r²SCAN is usually too narrow, so it needn't be nearer the real one than the gap without."], "values": {"gap_slope_with_pressure_meV_per_GPa": -29.6, "gap_slope_with_log_volume_eV": 1.74, "least_direct_gap_slope_with_log_volume_eV": -2.36, "hydrostatic_bulk_modulus_GPa": 58.9}, "measured": ["Measured on BeTe (F-43m): bulk modulus 66.8 GPa.", "Measured on BeTe (zinc blende (B3), F-43m): bulk modulus 66.8 GPa (powder, 300 K)."], "structure": {"cell": {"a": 3.987, "c": 6.582}, "sites": [["Be", "2b", "1/3", "2/3", 0], ["Te", "2b", "1/3", "2/3", 0.3736]], "relaxed_in": "r²SCAN", "starting_structure": "a calculated one from the Materials Project"}, "ground_state": {"method": "r²SCAN", "program": "dft", "energy_above_hull_meV_per_atom": 6, "band_gap_eV": 2.57, "band_gap_with_spin_orbit_eV": 2.28, "magnetic_order": "none"}, "notes_on_the_results": {"notes": ["With 2% less and more volume (steps of 0.02 in ln V), and the shape and atoms relaxed, the pressure changes by +1.23 and −1.13 GPa, which is a bulk modulus of 58.9 GPa. Each 1% of volume changes a by 0.34% and c by 0.32%.", "The r²SCAN gap changes by −36 meV when squeezed and by +34 meV when stretched, so dE/d ln V is 1.74 eV and dE/dP is −29.6 meV per GPa.", "The least direct gap changes by +47 meV when squeezed and by −47 meV when stretched, so its dE/d ln V is −2.36 eV and its dE/dP is 40.0 meV per GPa.", "The remaining notes are on the crystal's structure and ground state.", "The crystal lies 6 meV per atom above another structure of this formula, one from the Materials Project in space group F-43m."]}, "run_times": {"this_property": ["r²SCAN relaxation in a fixed cell, 5 runs (4 atoms, 600 k-points): from 7 s (1 step) to 14 s (2 steps) on 4 vCPUs (AMD EPYC), summing to 56 s.", "r²SCAN single point with band energies, 3 runs (4 atoms, 144 k-points, bands at 48 k-points): 5 to 9 s each on 4 vCPUs (AMD EPYC), summing to 20 s.", "Together these used 5.1 vCPU-minutes."]}}